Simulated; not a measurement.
{"film": "amorphous In–Ga–Zn oxide (In:Ga:Zn = 1:3:2)", "defect": "an oxygen vacancy", "method": "Plane-wave PAW DFT in VASP 6.6.1, with the potentials In_d, Ga_d_GW, Zn, O and H, at 450 eV, in a periodic amorphous cell of about 72 metal atoms, made self-consistent at the one k-point (¼, ¼, ¼). Each run begins with a rough one in PBEsol, which in a charged cell gives a BRMIX warning, as it starts from neutral atoms. Every run is a single point at a structure that r²SCAN relaxed in our DFT code, in a cell that a learned potential had quenched. A defect's structure is a minimum from a search about one site. It needn't be the lowest there, nor its charge the stable one. The cell has one defect for about 100 O, and a uniform background cancels any charge. Its O are matched to the perfect film's by the least movement, which also names any vacant site, and a distance from the defect is from the nearest of that site and its H. r²SCAN and LAK are meta-GGAs, and HSE06 is a screened hybrid. A quadrupole coupling, as NMR sees it, is C_Q = eQV_zz/h, where V_zz is the largest principal value in size of the electric field gradient at the nucleus, with the atoms at rest and no spin. η is that tensor's asymmetry, from 0 to 1, and near 1 the sign of C_Q means little. Q is 2.85783 for ²H, −25.58 for ¹⁷O, 772 for ¹¹⁵In, 107 for ⁷¹Ga and 122 for ⁶⁷Zn, in mb (Pyykkö, Mol. Phys. 116, 1328, 2018), the last good to 8%. The cores are frozen, so their polarisation is left out. The atoms described are any H, any hydroxyl's O, the nearest metal to any H on metal and, where electrons are trapped, the nearby metal or pair of metals whose spheres gain most s electrons in r²SCAN. Beside an H, those must also match the metals that hold the electrons in our DFT code. If that leaves no O or no metal, the most changed one is added, which is that within 4 Å whose 1s level the defect moves most, up or down. In, Ga and Zn count as bonded to O within 2.65, 2.35 and 2.5 Å, and to H within 2.45, 2.2 and 2.25, and H to O within 1.3.", "film's_making": "The film is modelled by 8 cubic, periodic and stoichiometric cells of 168 atoms, with no surface and no hydrogen of their own. A learned potential cooled each from a melt, at 10 K/ps from 1,900 to 700 K, at no pressure. r²SCAN relaxed the cells to zero pressure, though a cube keeps a shear stress of about 1 GPa, and aged them: it put a vacancy (neutral, and +2) or a proton at each O, or a hydride beside each metal atom, relaxed, undid that and relaxed again, and kept any form that was over 0.04 eV lower with no O–O or metal–metal bond. A wider search can still find lower ones. A sputtered or ALD film isn't made so, and its structure may differ.", "known_errors": "Against PySCF's r²SCAN with all electrons in 11 small molecules, the gradients at In, Ga and Zn were on average 10 to 12% too small with the usual potentials, and 2 to 4% with semicore ones, which free the next s and p shells. With either they were about 4% too small at O, and 3% too large at H. In four cells of amorphous InGaZnO₄, semicore potentials raised In's by 10%, Ga's by 9% and Zn's by 4%. No value here is corrected for that. In five defects' cells with the usual potentials, a cutoff of 600 eV or four k-points moved an element's in r²SCAN by under 1% on average. No larger cell was tried, and no second code has repeated a film.", "lab_check": "Against seven measured couplings of Zn, Ga and O in crystalline oxides and hydroxides, r²SCAN's median miss was 20%, which misses our bar of 15%, LAK's 20% and HSE06's 18%. r²SCAN's were 20 to 26% too small at three Ga, 43% at the one Zn, and up to 17% too large at three O. With semicore potentials, which we tried afterwards, its median miss was 18%. We found none at In or H, or in a film.", "series": "Quadrupole couplings: oxygen vacancies in amorphous In–Ga–Zn oxide (In:Ga:Zn = 1:3:2)", "cell": {"name": "cell 1, site 87", "atoms_with_no_defect": "In12 Ga36 Zn24 O96", "side_Å": 12.82, "film's_density_g/cm³": 5.48}, "charge": "+2", "metals_about_the_vacant_site_in_the_perfect_film": "In2GaZn", "atoms_within_4_Å_of_the_defect_or_described_below,_by_their_numbers_in_this_cell,_xyz_in_Å": "the vacant site: 0.00 0.00 0.00; In 8: 1.46 -1.11 1.04; Ga 16: -0.87 -1.67 -1.04; O 166: -0.29 0.65 2.27; O 134: -0.25 -2.28 0.65; O 117: -2.31 -0.71 -0.32; Zn 60: -2.08 0.09 1.44; O 139: 0.90 -1.76 -1.73; O 106: 2.79 0.51 0.53; O 153: -0.97 2.35 -1.44; O 148: -1.10 -0.31 -2.83; Zn 48: 0.83 -0.72 -3.41; In 9: 0.90 2.77 -2.10; Ga 29: -1.77 1.42 -2.80; O 123: 1.47 1.03 -3.14; O 116: 1.30 -1.52 3.08; Ga 22: -0.06 2.48 2.72; Ga 37: -0.41 -0.89 3.60; O 118: -2.12 -1.35 2.89; O 140: 2.90 -2.50 0.63; O 147: 0.81 3.60 1.47; O 156: -1.74 -2.81 -2.22", "nuclei": [{"nucleus": "¹⁷O of atom 166", "is": "the most changed O within 4 Å", "neighbours_(and_how_many_O_each_metal_has)": "Ga at 1.90 Å (4 O), Ga at 2.04 Å (5 O), Zn at 2.05 Å (4 O)", "from_the_defect_Å": 2.38, "in_the_perfect_film": "Ga at 1.84 Å (4 O), Ga at 1.93 Å (5 O), Zn at 2.04 Å (5 O)", "moved_from_there_Å": 0.4, "in_the_perfect_film_in_r²SCAN": {"C_Q_MHz": -5.26, "η": 0.83}, "C_Q_MHz": {"r²SCAN": -3.95, "LAK": -3.7, "HSE06": -4.14}, "η": {"r²SCAN": 0.54, "LAK": 0.57, "HSE06": 0.53}}, {"nucleus": "¹¹⁵In of atom 8", "is": "the most changed metal within 4 Å", "neighbours": "O at 2.05, 2.09, 2.10 and 2.16 Å; nearest metal Ga at 3.17 Å", "from_the_defect_Å": 2.1, "in_the_perfect_film": "O at 2.03, 2.08, 2.10, 2.19 and 2.40 Å; nearest metal Ga at 2.93 Å", "moved_from_there_Å": 0.2, "in_the_perfect_film_in_r²SCAN": {"C_Q_MHz": -268, "η": 0.56}, "C_Q_MHz": {"r²SCAN": -173, "LAK": -168, "HSE06": -185}, "η": {"r²SCAN": 0.66, "LAK": 0.64, "HSE06": 0.65}}], "other_atoms_within_4_Å": {"columns": "the atom (and its neighbours), its distance from the defect in Å, C_Q in MHz in the perfect film in r²SCAN, the same here in r²SCAN, LAK and HSE06, and η here in r²SCAN", "rows": ["Ga 16 (5 O, was 6 O) 2.15 19.6 26.0 26.0 26.8 0.21", "O 134 (InGaZn, was InGaZn2) 2.39 2.15 5.14 4.92 5.29 0.58", "O 117 (Ga2Zn) 2.44 4.36 5.39 5.02 5.59 0.38", "Zn 60 (4 O, was 5 O) 2.53 -19.2 17.5 17.9 17.8 0.57", "O 139 (Ga2Zn) 2.63 -2.49 -3.05 -2.98 -3.13 0.60", "O 106 (InGa2, was In2Ga2) 2.89 5.48 6.66 6.31 6.87 0.36", "O 153 (InGaZn) 2.92 4.47 3.77 3.50 3.91 0.39", "O 148 (Ga3Zn) 3.05 -3.88 -3.82 -3.67 -3.92 0.50", "Zn 48 (4 O) 3.58 21.9 23.1 23.6 23.7 0.49", "In 9 (6 O, was 5 O) 3.59 265 -305 -299 -321 0.50", "Ga 29 (4 O) 3.61 11.5 9.4 9.5 9.9 0.70", "O 123 (InGaZn) 3.61 4.74 4.45 4.13 4.66 0.48", "O 116 (InGa2Zn) 3.67 2.51 2.55 2.41 2.69 0.74", "Ga 22 (4 O) 3.68 11.7 8.4 8.4 8.8 0.33", "Ga 37 (5 O) 3.74 18.4 -16.1 -16.3 -16.7 0.97", "O 118 (Ga2Zn2) 3.83 -3.04 -3.14 -3.01 -3.29 0.48", "O 140 (InGaZn) 3.89 5.43 5.15 4.72 5.43 0.41", "O 147 (InGa2) 3.97 4.50 5.90 5.53 6.13 0.42", "O 156 (InGa2) 3.98 4.42 4.19 3.91 4.36 0.30"]}, "run_times": ["r²SCAN ground state, with core levels and field gradients, in VASP, 2 runs (167 to 168 atoms): 764 to 1,156 s each on 16 vCPUs (AMD EPYC, Intel Xeon).", "LAK ground state, with core levels and field gradients, in VASP (167 atoms): 639 s on 16 vCPUs (Intel Xeon).", "HSE06 ground state, with core levels and field gradients, in VASP (167 atoms): 2,869 s on 16 vCPUs (Intel Xeon)."]}